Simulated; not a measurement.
{"formula": "C16H14MnN3O4", "space_group": "P-1", "property": "magnetic ground state among collinear orders", "method": {"name": "r²SCAN+rVV10", "program": "dft", "known_error": "On insulators without a U in our tests, it told rightly whether a magnet has a net moment or is an antiferromagnet in 124 of 135, missed measured ordered moments by 0.4 μB on average, and gave an order to 9 of 22 that really have none. Its competing phases and elements may have used any of our builds. Put on one zero, their energies agreed within 0.13 meV per atom in nine of ten, but about one magnetic run in fifty ended in another state."}, "notes": ["In a crystal of molecules, the gap in r²SCAN+rVV10 was typically 35 to 45% narrower than by G₀W₀ in our tests."], "structure": {"cell": {"a": 7.115, "b": 8.969, "c": 12.779, "alpha": 107.67, "beta": 104.1, "gamma": 92.86}, "sites": [["N", "2i", 0.0128, 0.222, 0.1468], ["N", "2i", 0.1469, 0.4404, 0.3636], ["N", "2i", 0.1536, 0.6684, 0.4938], ["H", "2i", 0.0024, 0.6019, 0.1571], ["H", "2i", 0.0159, 0.7919, 0.3821], ["H", "2i", 0.0258, 0.6679, 0.9792], ["H", "2i", 0.15, 0.7472, 0.5719], ["H", "2i", 0.1834, 0.5291, 0.8367], ["H", "2i", 0.2066, 0.3817, 0.1225], ["H", "2i", 0.2241, 0.8656, 0.9929], ["H", "2i", 0.2674, 0.4764, 0.5419], ["H", "2i", 0.2592, 0.0786, 0.6385], ["H", "2i", 0.3753, 0.1381, 0.0474], ["H", "2i", 0.3692, 0.3884, 0.7137], ["H", "2i", 0.4048, 0.6841, 0.2661], ["H", "2i", 0.4574, 0.5392, 0.1513], ["H", "2i", 0.4806, 0.651, 0.0093], ["Mn", "2i", 0.1902, 0.2092, 0.2936], ["C", "2i", 0.0242, 0.501, 0.817], ["C", "2i", 0.0499, 0.3575, 0.1112], ["C", "2i", 0.0624, 0.5418, 0.3089], ["C", "2i", 0.0664, 0.6837, 0.3904], ["C", "2i", 0.1421, 0.8768, 0.912], ["C", "2i", 0.2001, 0.5215, 0.4747], ["C", "2i", 0.2063, 0.0063, 0.2283], ["C", "2i", 0.1844, 0.9796, 0.7583], ["C", "2i", 0.2198, 0.9982, 0.8766], ["C", "2i", 0.281, 0.0945, 0.7285], ["C", "2i", 0.3282, 0.1932, 0.4262], ["C", "2i", 0.3451, 0.1291, 0.9581], ["C", "2i", 0.4125, 0.2688, 0.2695], ["C", "2i", 0.3948, 0.229, 0.8105], ["C", "2i", 0.4271, 0.2457, 0.9265], ["C", "2i", 0.4806, 0.3555, 0.7752], ["O", "2i", 0.0676, 0.8593, 0.6787], ["O", "2i", 0.2122, 0.8735, 0.1877], ["O", "2i", 0.4197, 0.175, 0.5081], ["O", "2i", 0.4381, 0.6952, 0.7434]], "relaxed_in": "r²SCAN+rVV10", "starting_structure": "a measured one from the Crystallography Open Database"}, "values": {"magnetic_order": "none", "kind_of_order_is_decided_in_this_method": true, "net_moment_μB_per_formula_unit": 0.0}, "ground_state": {"method": "r²SCAN+rVV10", "program": "dft", "energy_above_hull_meV_per_atom": 228}, "notes_on_the_results": {"notes": ["Its volume ends 6% smaller than in the measured structure from which it began. The calculation leaves out thermal and zero-point expansion.", "No moments survive from a start with parallel spins."]}}